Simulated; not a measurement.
{"formula": "Ba2YInTe5", "space_group": "Cmc2_1", "property": "the band gap in LAK, TASK, mTASK or HLE17, semilocal stand-ins for a hybrid", "method": {"name": "a meta-GGA made for gaps, starting from the crystal as relaxed in r²SCAN+rVV10", "program": "VASP 6.6.1", "settings": {"functional": "LAK"}, "run_in": "LAK", "in_general": "Each meta-GGA is self-consistent on the ground state's structure and magnetic order, without spin–orbit coupling. Against measured gaps, our mean signed errors for s–p semiconductors and for insulators over 4.5 eV were: TASK +0.1 and −0.5 eV, mTASK +0.4 and +0.5, LAK −0.2 and −2.4, HLE17 −0.3 and −1.7, and r²SCAN −0.6 and −2.5. All were low for oxides with empty d shells, and TASK averaged −0.7 in oxides and fluorides. VASP gives the levels, and our own scripts find the band edges. Any check in GPAW calls Libxc through a wrapper of our own for LAK and HLE17, and makes some of its PAW files afresh."}, "values": {"band_gap_in_LAK_in_eV": 1.29, "excess_of_the_least_direct_gap_over_the_band_gap_in_LAK_in_eV": 0}, "structure": {"cell": {"a": 4.545, "b": 20.228, "c": 14.189}, "sites": [["Ba", "4a", 0, 0.1191, 0], ["Ba", "4a", 0, 0.1304, 0.3663], ["Y", "4a", 0, 0.2088, 0.6642], ["In", "4a", 0, 0.444, 0.249], ["Te", "4a", 0, 0.049, 0.6316], ["Te", "4a", 0, 0.2922, 0.0207], ["Te", "4a", 0, 0.3097, 0.3174], ["Te", "4a", 0, 0.3563, 0.681], ["Te", "4a", 0, 0.4956, 0.921]], "relaxed_in": "r²SCAN+rVV10", "starting_structure": "a measured one from the Crystallography Open Database"}, "notes_on_the_results": {"notes": ["Band gap in LAK, by VASP, on the structure that r²SCAN+rVV10 gave: 1.29 eV, direct, at Γ.", "Band gap in r²SCAN+rVV10 itself, by our DFT code in the ground state: 1.06 eV, direct, at Γ."]}, "run_times": {"this_calculation": ["VASP, LAK ground state and band-edge search (18 atoms, 20 k-points): 21 min on 16 vCPUs (AMD EPYC)."]}}